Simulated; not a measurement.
{"formula": "Tl2PtBrCl5", "space_group": "I4mm", "property": "effective masses", "method": {"name": "r²SCAN+rVV10 without spin–orbit coupling or phonons, as the bare bands' conductivity masses, averaged over each edge's carriers at 300 K", "program": "The DFT code and BoltzTraP2 26.3.1", "known_error": "In our tests against HSE06 with spin–orbit coupling, r²SCAN's mean masses were 8% off for the electrons of 12 semiconductors and 13% off for the holes of nine, which were mostly too light."}, "notes": ["A carrier's mass is the harmonic mean over directions.", "The distance to the next band is the least at one k-point, among the states within 0.1 eV of the edge.", "Spin–orbit coupling on its heavy atoms can change the masses markedly.", "Coordinates of k are in the reciprocal axes of the conventional cell.", "The remaining notes are on the crystal's structure and ground state.", "In our tests on compounds of Rh, Ir, Pd, Pt or Au with oxygen or a halogen, the gap in r²SCAN+rVV10 was typically 30 to 50% narrower than HSE06's, which may itself be too wide."], "caution": "Some of these results are doubtful; see the notes after them.", "values": {"electron_mass_mₑ": 0.61, "electron_masses_by_direction_mₑ": {"in the ab plane": 0.67, "along c": 0.51}, "electron_density_of_states_mass_mₑ": 0.65, "effective_density_of_conduction_states_at_300_K_per_cm3": 1.3e+19, "conduction_bottom_at": "zone-boundary point k = (0, 0, 1)", "distance_to_the_next_conduction_band_eV": 1.02, "hole_mass_mₑ": 1.7, "hole_masses_by_direction_mₑ": {"in the ab plane": 1.4, "along c": 3.6}, "hole_density_of_states_mass_mₑ": 14, "effective_density_of_valence_states_at_300_K_per_cm3": 1.3e+21, "valence_top_at": "near k = (0.5, 0.33, 0.5)", "distance_to_the_next_valence_band_eV": 0.0}, "structure": {"cell": {"a": 6.909, "c": 9.809}, "sites": [["Tl", "4b", 0, 0.5, 0], ["Pt", "2a", 0, 0, 0.2491], ["Br", "2a", 0, 0, 0.4992], ["Cl", "2a", 0, 0, 0.0102], ["Cl", "8c", 0.2382, 0.2382, 0.2498]], "relaxed_in": "r²SCAN+rVV10", "starting_structure": "a calculated one from the Alexandria database"}, "ground_state": {"method": "r²SCAN+rVV10", "program": "dft", "energy_above_hull_meV_per_atom": 3, "magnetic_order": "none"}, "notes_on_the_results": {"notes": ["HSE06 puts the valence top at zone-boundary point k = (0.5, 0.5, 0), so the holes' masses may differ from these."]}, "run_times": {"this_property": ["r²SCAN+rVV10 single point with band energies, 2 runs (9 atoms, 75 k-points): 6 s (bands at 1 k-point) and 9 s (bands at 30 k-points) on 4 vCPUs (AMD EPYC).", "r²SCAN+rVV10 single point with band energies, 5 runs (9 atoms, 75 k-points): from 10 s (bands at 169 k-points) to 22 s (bands at 320 k-points) on 16 vCPUs, summing to 72 s.", "BoltzTraP2, band interpolation and Boltzmann transport (9 atoms, 6 bands, 664 irreducible k-points): 18 s on 4 vCPUs (AMD EPYC).", "Together these used 21 vCPU-minutes."]}}